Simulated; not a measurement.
{"formula": "Mg14CrAl", "space_group": "Amm2", "property": "electric field gradients and quadrupole couplings", "method": {"name": "r²SCAN", "program": "dft", "known_error": "In our tests on 74 crystals, none a known magnet or with a U, 83 quadrupole couplings lay typically 10% from the measured ones, but small ones can be far off, and in four salts with nearly degenerate d orbitals Fe's Mössbauer splittings were mostly 1.6 to 3 times too large."}, "notes": ["The gradients are for atoms at rest. Vzz is the tensor's principal value of largest size. A coupling is the size of eQVzz/h, for the isotope's tabulated quadrupole moment Q (Stone, IAEA, INDC(NDS)-0833, 2021). A site's number counts its element's sites in the structure's order.", "The remaining notes are on the crystal's structure and ground state.", "r²SCAN puts the magnetic metals Cr, Fe and Co too low in energy beside many of their compounds, so one that has been made can seem unstable, most of all where that element is among its competing phases.", "A non-collinear magnetic order, of which none was calculated, may be lower.", "r²SCAN can give a metal moments that are too large, or that the real one lacks, and can choose the wrong order."], "caution": "Some of these results are doubtful; see the notes after them.", "structure": {"cell": {"a": 10.163, "b": 6.212, "c": 10.898}, "sites": [["Mg", "2a", 0, 0, 0.0002], ["Mg", "2a", 0, 0, 0.5], ["Mg", "4c", 0.2522, 0, 0.1651], ["Mg", "4c", 0.2523, 0, 0.6644], ["Mg", "4d", 0, 0.2502, 0.7516], ["Mg", "4e", 0.5, 0.249, 0.748], ["Mg", "8f", 0.259, 0.249, 0.4176], ["Cr", "2b", 0.5, 0, 0.5013], ["Al", "2b", 0.5, 0, 0.0018]], "relaxed_in": "r²SCAN", "starting_structure": "a calculated one from the Alexandria database"}, "values": {"sites": {"Mg1": {"Vzz_1e21_V_per_m2": -0.06, "asymmetry": 0.43, "isotope": "25Mg", "quadrupole_coupling_size_MHz": 0.292, "highest_NQR_line_MHz": 0.085}, "Mg2": {"Vzz_1e21_V_per_m2": 0.15, "asymmetry": 0.51, "isotope": "25Mg", "quadrupole_coupling_size_MHz": 0.709, "highest_NQR_line_MHz": 0.203}, "Mg3": {"Vzz_1e21_V_per_m2": 0.14, "asymmetry": 0.91, "isotope": "25Mg", "quadrupole_coupling_size_MHz": 0.663, "highest_NQR_line_MHz": 0.178}, "Mg4": {"Vzz_1e21_V_per_m2": -0.19, "asymmetry": 0.12, "isotope": "25Mg", "quadrupole_coupling_size_MHz": 0.891, "highest_NQR_line_MHz": 0.267}, "Mg5": {"Vzz_1e21_V_per_m2": -0.15, "asymmetry": 0.47, "isotope": "25Mg", "quadrupole_coupling_size_MHz": 0.736, "highest_NQR_line_MHz": 0.212}, "Mg6": {"Vzz_1e21_V_per_m2": -0.47, "asymmetry": 0.27, "isotope": "25Mg", "quadrupole_coupling_size_MHz": 2.27, "highest_NQR_line_MHz": 0.671}, "Mg7": {"Vzz_1e21_V_per_m2": -0.27, "asymmetry": 0.27, "isotope": "25Mg", "quadrupole_coupling_size_MHz": 1.31, "highest_NQR_line_MHz": 0.387}, "Cr": {"Vzz_1e21_V_per_m2": 0.78, "asymmetry": 0.19, "isotope": "53Cr", "quadrupole_coupling_size_MHz": 2.83, "highest_NQR_line_MHz": 1.42}, "Al": {"Vzz_1e21_V_per_m2": -0.39, "asymmetry": 0.36, "Vzz_axis": "towards a neighbouring Cr", "isotope": "27Al", "quadrupole_coupling_size_MHz": 1.4, "highest_NQR_line_MHz": 0.41}}}, "ground_state": {"method": "r²SCAN", "program": "dft", "energy_above_hull_meV_per_atom": 67, "magnetic_order": "antiferromagnetic"}, "notes_on_the_results": {"notes": ["At Al, a coarser mesh of k-points changes the gradient by 12%.", "By Löwdin's projections, Al's p orbital along the axis of Vzz holds 1.13 electrons, and the two across it 1.19 each on average. These counts move charge from anions to cations, so they compare only between sites with like neighbours, and to about 0.03 electron. In our tests an imbalance of under 0.2 electron followed the gradient poorly.", "At Mg1, Mg2, Mg3, Mg4, Mg5, Mg6, Mg7 and Cr, a coarser mesh of k-points may change the gradient by up to a quarter, or by 0.04 × 10²¹ V/m² where it is small.", "The gradients are those of the magnetic state, whose order, uneven filling of the orbitals or slight distortion can give a site a gradient or an asymmetry that the structure's symmetry forbids. Where it makes a site's atoms differ, the largest is given. Vzz runs from −0.15 to −0.12 at Mg5. An NQR line leaves out the hyperfine field of that order, which would split it.", "Where the asymmetry is near 1, Vzz's sign and axis say little.", "The remaining notes are on the crystal's structure and ground state.", "In its magnetic order, a distortion strains the crystal by up to 0.2%, which is averaged out in the structure that is given."]}, "run_times": {"this_property": ["r²SCAN single point with electric field gradients, 2 runs (32 atoms, spin-polarised): 53 s (90 k-points) and 1.8 min (144 k-points) on 16 vCPUs (AMD EPYC).", "r²SCAN single point (32 atoms, 378 k-points, spin-polarised): 11 min on 16 vCPUs (AMD EPYC).", "Together these used 3.7 vCPU-hours."]}}